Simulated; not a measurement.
{"material": "amorphous Ge₃₂Sn₁₁Se₂₉Te₂₈", "family": "selector and phase-change alloys", "design": {"base": "Ge", "second": "Te", "second_percent": 28, "third": "Se", "third_percent": 29, "fourth": "Sn", "fourth_percent": 11}, "nominal_atomic_percent": {"Ge": 32.0, "Se": 29.0, "Sn": 11.0, "Te": 28.0}, "method": "One cell of this glass, which learned potentials quenched from the melt and DFT then relaxed. One cell's values scatter about the glass's. The melts were cooled under a load, which was chosen to bring six trial glasses near their measured densities. So fast a quench leaves more disorder than a real glass has, and the composition may really crystallise or unmix. VASP then calculated the cells in r²SCAN+rVV10 at one k-point, without spin. A cell counts as relaxed if no force is over 0.15 eV/Å. A learned potential proposes how the ions follow a strain or a field, and directions in which it slides are pinned. That can leave one cell's modulus a fifth too high. The moduli are Voigt's averages, an upper bound. Neighbours are counted within 0.4 Å of the sum of their covalent radii but not across four-membered rings, and their means are over the atoms. The mean bond length averages each kind of bond's median. The formation energy is from the elements' crystals and molecules, whose runs had their own cutoff and k-meshes, with no correction. The electrons' responses are plain r²SCAN's. The spectrum is of independent electrons on a finer mesh, with the empty bands raised by HSE06's shift. Tauc's line is fitted where α is 100,000 to 400,000 per cm. The index is at 1550 nm, from that spectrum alone. The index leaves out the defects' absorption, below the Tauc gap or under 0.25 eV in r²SCAN. A nearly gapless cell's index can be a fifth from the others'.", "check_against_measurements": {"summary": "Against measurements on chalcogenide films and glasses, this method's mean error, and its root-mean-square error in a change, were: density 3% low and 4% (32 cases, and 1 with no value); Young's modulus 14% low and 20% (32 cases); index 7% high and 11% (18 cases); dielectric constant κ 4% high and 24% (8 cases, and 2 with no value); Tauc gap 22% low and 29% (27 cases). Over amorphous materials of all sorts, they were 1% high and 2% for 50 bond lengths, and 1% high and 13% for 53 coordination numbers. Between like materials the Tauc gap did no better than predicting no change. There were too few cases to judge dielectric constant κ. No formation energy or thermal conductivity was compared.", "properties": {"density": {"bar": "met", "least_change_taken_as_resolved": "10%"}, "Young's modulus": {"bar": "missed, with an error in a change of 20%, against a bar of 13% and 44% for predicting no change", "least_change_taken_as_resolved": "22%"}, "refractive index": {"bar": "missed, with an error in a change of 11%, against a bar of 3.5% and 22% for predicting no change", "least_change_taken_as_resolved": "13%"}, "mean bond length": {"bar": "missed, with an error in a change of 2.7% among films, against a bar of 2% and 22% for predicting no change", "least_change_taken_as_resolved": "4%"}, "mean coordination number": {"bar": "missed, with an error in a change of 13% (15% among films), against a bar of 10% and 69% for predicting no change", "least_change_taken_as_resolved": "17%"}}, "failed": {"Tauc gap, between like materials": "an error in a change of 29%, against a bar of 9% and 24% for predicting no change"}}, "atoms_in_the_cell": {"Ge": 32, "Se": 29, "Sn": 11, "Te": 28}, "density_g_per_cm3": 5.249, "youngs_modulus_gpa": 27.855, "mean_coordination": 2.8, "mean_bond_length_angstrom": 2.616, "formation_energy_ev_per_atom": -0.113, "bulk_modulus_gpa": 20.717, "shear_modulus_gpa": 10.916, "failures": [], "structure_from_the_learned_potential": {"cubic_cell_side_angstrom": 14.405, "positions_angstrom": {"Ge": [[1.587, 4.455, 6.2], [6.075, 8.189, 4.186], [7.424, 13.989, 2.563], [6.86, 5.078, 4.28], [4.998, 2.112, 4.402], [13.898, 12.027, 1.318], [4.751, 13.773, 12.482], [8.322, 11.531, 11.894], [0.878, 11.21, 7.851], [10.479, 5.448, 6.892], [1.024, 1.25, 12.145], [11.802, 5.834, 13.962], [12.75, 9.203, 0.204], [2.681, 3.221, 4.252], [8.214, 2.423, 7.082], [5.556, 10.877, 6.455], [10.151, 0.534, 6.626], [1.141, 4.364, 9.805], [1.673, 12.15, 14.282], [10.89, 0.45, 2.822], [8.724, 8.999, 6.406], [5.26, 6.105, 11.653], [8.471, 4.424, 12.383], [8.41, 8.278, 11.289], [4.678, 2.704, 11.703], [3.19, 10.803, 8.829], [5.52, 12.879, 0.311], [9.778, 11.952, 4.741], [12.963, 5.084, 7.351], [1.101, 7.537, 8.097], [4.946, 5.614, 1.53], [0.704, 9.668, 11.328]], "Se": [[9.318, 9.689, 4.2], [13.647, 6.248, 9.363], [8.979, 4.414, 8.392], [6.827, 5.924, 13.49], [2.367, 8.364, 10.197], [12.288, 11.383, 13.916], [14.252, 6.041, 5.552], [2.766, 5.554, 8.024], [2.276, 12.596, 3.873], [14.144, 9.596, 2.083], [5.671, 10.564, 4.096], [7.685, 12.138, 1.086], [12.569, 0.716, 1.132], [10.816, 12.461, 2.683], [7.647, 10.766, 7.616], [5.19, 0.121, 2.025], [0.829, 1.733, 4.045], [11.742, 1.31, 4.845], [6.331, 1.245, 12.54], [3.799, 9.299, 6.93], [5.735, 4.21, 10.238], [3.657, 3.626, 13.599], [2.181, 11.476, 11.959], [8.868, 1.395, 2.036], [6.152, 3.433, 2.571], [2.499, 4.35, 2.158], [2.991, 7.362, 0.082], [7.282, 1.101, 8.899], [7.006, 7.411, 6.247]], "Sn": [[2.542, 9.956, 4.341], [2.836, 0.023, 5.679], [1.434, 6.955, 2.257], [2.599, 5.783, 12.37], [8.974, 1.87, 10.714], [11.51, 13.243, 10.136], [13.823, 12.846, 4.78], [11.673, 1.734, 13.149], [0.357, 2.558, 1.488], [4.69, 9.698, 12.492], [11.795, 7.163, 3.594]], "Te": [[14.088, 3.448, 12.603], [14.282, 10.019, 5.721], [4.617, 13.013, 7.536], [7.689, 13.5, 5.098], [7.248, 7.362, 2.103], [0.458, 13.773, 7.453], [10.015, 3.961, 0.191], [2.306, 0.407, 14.333], [6.237, 7.895, 9.943], [13.31, 5.289, 1.855], [5.821, 3.579, 6.484], [9.829, 10.212, 10.255], [7.752, 9.521, 13.538], [9.543, 13.781, 12.461], [4.088, 6.553, 4.203], [10.785, 7.973, 7.587], [10.084, 6.341, 11.346], [13.439, 10.42, 9.506], [13.86, 7.83, 12.697], [11.455, 1.486, 8.943], [2.802, 1.535, 10.224], [3.88, 10.904, 0.848], [5.967, 11.941, 10.861], [9.986, 4.914, 4.421], [11.276, 12.252, 6.786], [10.596, 7.899, 0.924], [14.368, 2.852, 7.596], [13.701, 13.761, 12.031]]}}, "structure_relaxed_by_dft": {"cubic_cell_side_angstrom": 14.428, "positions_angstrom": {"Ge": [[1.613, 4.462, 6.176], [6.179, 8.281, 4.097], [7.458, 14.043, 2.666], [6.865, 5.156, 4.201], [5.094, 2.179, 4.314], [13.86, 12.028, 1.309], [4.688, 13.796, 12.551], [8.318, 11.642, 11.929], [0.975, 11.161, 7.857], [10.476, 5.448, 6.968], [1.051, 1.179, 12.157], [11.99, 5.724, 14.085], [12.707, 9.203, 0.15], [2.716, 3.157, 4.23], [8.121, 2.523, 6.975], [5.61, 10.828, 6.459], [10.125, 0.591, 6.719], [1.166, 4.33, 9.836], [1.67, 12.08, 14.287], [10.904, 0.519, 2.931], [8.782, 9.003, 6.477], [5.247, 6.075, 11.619], [8.733, 4.498, 12.412], [8.398, 8.35, 11.299], [4.572, 2.691, 11.66], [3.295, 10.704, 8.863], [5.574, 12.935, 0.333], [9.834, 12.026, 4.881], [12.956, 4.992, 7.406], [1.021, 7.504, 8.145], [4.879, 5.713, 1.53], [0.689, 9.667, 11.306]], "Se": [[9.373, 9.764, 4.295], [13.647, 6.128, 9.45], [8.849, 4.475, 8.4], [6.811, 5.556, 13.414], [2.354, 8.343, 10.177], [12.185, 11.393, 13.95], [14.211, 5.968, 5.566], [2.738, 5.583, 8.026], [2.208, 12.607, 3.757], [14.057, 9.594, 2.065], [5.719, 10.651, 4.077], [7.774, 12.265, 1.101], [12.622, 0.737, 1.263], [10.868, 12.547, 2.807], [7.667, 10.72, 7.723], [5.195, 0.059, 2.148], [0.826, 1.704, 3.969], [11.774, 1.36, 4.953], [6.216, 1.288, 12.611], [3.857, 9.236, 6.908], [5.612, 4.187, 10.159], [3.496, 3.632, 13.525], [2.211, 11.449, 11.929], [8.856, 1.499, 2.208], [6.098, 3.538, 2.436], [2.54, 4.353, 2.152], [2.806, 7.401, 0.099], [7.32, 1.139, 8.868], [7.063, 7.435, 6.178]], "Sn": [[2.598, 9.964, 4.236], [2.847, 14.399, 5.6], [1.368, 6.906, 2.321], [2.528, 5.851, 12.355], [8.926, 2.075, 10.622], [11.463, 13.379, 10.206], [13.818, 12.839, 4.827], [11.807, 1.578, 13.208], [0.418, 2.565, 1.412], [4.707, 9.69, 12.523], [11.827, 7.224, 3.637]], "Te": [[14.112, 3.4, 12.448], [14.41, 9.997, 5.702], [4.653, 12.982, 7.473], [7.797, 13.649, 5.249], [7.279, 7.376, 1.99], [0.544, 13.721, 7.45], [10.105, 3.882, 0.174], [2.294, 0.336, 14.392], [6.275, 7.848, 9.9], [13.276, 5.179, 1.983], [5.725, 3.689, 6.436], [9.9, 10.287, 10.316], [7.772, 9.596, 13.59], [9.462, 14.066, 12.419], [4.171, 6.627, 4.124], [10.887, 7.984, 7.619], [10.172, 6.439, 11.354], [13.463, 10.438, 9.474], [13.83, 7.81, 12.667], [11.458, 1.679, 9.177], [2.801, 1.382, 10.184], [3.958, 10.886, 0.815], [5.934, 11.955, 10.919], [10.01, 5.001, 4.475], [11.366, 12.335, 6.925], [10.634, 7.789, 0.866], [0.021, 2.821, 7.619], [13.691, 13.725, 12.112]]}}, "run_times": ["melt and quench on a learned NEP in LAMMPS, and an anneal on PET-MAD-S 1.6, 6 runs (100 atoms): 744 to 1,258 s each on 4 vCPUs (AMD EPYC, Intel Xeon).", "r²SCAN+rVV10 relaxation in VASP, 6 runs (100 atoms): 406 to 1,716 s each on 16 vCPUs (AMD EPYC, Intel Xeon).", "r²SCAN response to a field in VASP, 2 runs (100 atoms): 3,739 to 4,741 s each on 16 vCPUs (AMD EPYC).", "r²SCAN+rVV10 force constants in VASP, 2 runs (100 atoms): 447 to 830 s each on 16 vCPUs (AMD EPYC).", "r²SCAN+rVV10 elastic constants in VASP, 6 runs (100 atoms): 731 to 1,064 s each on 16 vCPUs (AMD EPYC).", "HSE06 levels in VASP, 4 runs (100 atoms): 165 to 243 s each on 16 vCPUs (AMD EPYC, Intel Xeon).", "r²SCAN optical spectrum in VASP, 4 runs (100 atoms): 567 to 717 s each on 16 vCPUs (AMD EPYC).", "r²SCAN response to a field in VASP, with no result, 2 runs: 82 to 114 s each on 16 vCPUs (AMD EPYC)."]}